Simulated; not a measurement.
{"formula": "Na2Cr2TiSe6", "space_group": "C2/m", "property": "magnetocrystalline anisotropy and orbital moments", "method": {"name": "r²SCAN with spin–orbit coupling, in the projected form, by second variation", "program": "dft", "known_error": "On insulators with first-row d³ or high-spin d⁵ ions in our tests, it missed the measured anisotropy by up to 0.35 meV per magnetic atom. On eight of those in the DFT code, second variation missed by up to 0.13 meV, which was half of that crystal's measured value, and gave the wrong sign for one with a tiny anisotropy. r²SCAN has no unique form for spins that can tilt. On 60 random magnets with small cells, in the DFT code but with older PAW data and coarser k-meshes, the spin–orbit part in its multicollinear form, which we trust less, differed from the projected form's by a median of 21%, and had the other sign for 6. In the projected form, second variation came within 10% of self-consistent runs for 56 of the 58 of those that had both."}, "notes": ["These values belong to the calculated collinear order, which may well not be the real one, and another order would have others.", "The anisotropy is for 0 K, and includes the dipolar energy. We haven't tested the orbital moments against measurements.", "An element's sites are numbered as they come in the structure.", "The remaining notes are on the crystal's structure and ground state.", "r²SCAN can choose the wrong magnetic order, or give one to a crystal that really has none."], "caution": "Some of these results are doubtful; see the notes after them.", "structure": {"cell": {"a": 6.373, "b": 11.029, "c": 7.314, "beta": 106.87}, "sites": [["Na", "4g", 0, 0.1657, 0], ["Cr", "4h", 0, 0.3322, 0.5], ["Ti", "2c", 0, 0, 0.5], ["Se", "4i", 0.2682, 0, 0.2962], ["Se", "8j", 0.2365, 0.1674, 0.7043]], "relaxed_in": "r²SCAN", "starting_structure": "a calculated one from the Alexandria database"}, "values": {"anisotropy_constant_MJ_per_m3": 0.034, "anisotropy_energy_meV_per_magnetic_atom": 0.026, "easy_axis": "[1 0 −0.47]", "hard_axis": "[0.82 0 1]", "direction_is_clear_of_the_known_error": false, "spin_magnetisation_T": 0.28, "orbital_moments_μB": {"spins along [1 0 −0.47]": {"Cr": 0.003, "Se1": 0.004, "Se2": 0.003}, "spins along b": {"Cr": 0.001, "Se1": 0.002, "Se2": 0.003}}}, "ground_state": {"method": "r²SCAN", "program": "dft", "energy_above_hull_meV_per_atom": 3, "magnetic_order": "ferromagnetic", "kind_of_order_is_decided_in_this_method": false}, "notes_on_the_results": {"notes": ["Spin–orbit coupling is added to the collinear state by second variation. In r²SCAN the spin moments within atomic spheres are Cr 2.90, Ti 0.08, Se1 −0.05, Se2 −0.06 μB. Without spin–orbit coupling, and on a rough k-mesh, the gap is about 0.7 eV.", "The easiest direction comes out as [1 0 −0.47]. Spins along b cost 0.0264 meV per magnetic atom more, and along [0.82 0 1], the hardest, 0.0287. The barrier between the first two is K = 0.0343 MJ/m³, to within about 0.0006 from the k-points and their smearing. K is less than semilocal functionals usually miss by in an insulator, so which direction is easier isn't settled.", "In meV per magnetic atom, the energy along b less that along [1 0 −0.47] is made of +0.0301 from spin–orbit coupling in second variation and −0.0037 from the dipolar fields between the atoms (without a sample's shape). Half the change in each element's spin–orbit energy is Na +0.0000, Cr −0.0040, Ti −0.0009, Se +0.0340. That splits what two elements cause together equally between them, and would add up to the first part if second order were exact.", "Orbital moments are means over a site's atoms, projected on orthogonalised (Löwdin) atomic orbitals, in second variation, and positive where parallel to the atom's spin.", "The anisotropy field 2|K|/M would be 0.304 T and the hardness 0.73, but no field, magnetic hardness or energy product is given as a value, since K's sign isn't settled.", "The dipolar part is summed over the spin density of the run without spin–orbit coupling. It leaves out each atom's field on itself, taking an atom to be all the points that lie nearest to it. With touching spheres as the atoms, it would be −0.0036 meV per magnetic atom, in place of −0.0037.", "In its projected form, r²SCAN sees the spin density only along the direction that is being tested, so a tilt of the spins away from that direction has no exchange field.", "The finest k-mesh has 504 points, with a smearing of 0.05 eV. The directions are compared by their free energies at that smearing. The PAW data and the cutoff, of 528 eV, are the defaults of the DFT code.", "The remaining notes are on the crystal's structure and ground state.", "The magnetic order is undecided, since the lowest states are too close to rank with confidence.", "Without a U, the gap in r²SCAN of a compound with moments on an open d shell can be several times too narrow."]}, "run_times": {"this_property": ["r²SCAN single point (11 atoms, 63 k-points, spin-polarised): 28 s on 4 vCPUs (Intel Xeon).", "NumPy and SciPy, dipolar sum over the spin density: 11 s on 4 vCPUs (Intel Xeon).", "r²SCAN single point with force-theorem magnetic anisotropy, continued from the converged state (11 atoms, 63 k-points, 504-point k-mesh for the non-self-consistent bands, spin-polarised): 3.5 min on 4 vCPUs (Intel Xeon).", "Together these used 16 vCPU-minutes."]}}